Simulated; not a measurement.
{"formula": "LaCrS3", "space_group": "Pnma", "property": "phonon spectrum", "method": {"name": "harmonic phonons by finite displacements in r²SCAN", "program": "The DFT code for the forces and phonopy 4.13 for the interpolation, with our own scripts for the force constants and sums", "known_error": "In our tests of r²SCAN on magnetic insulators, mostly with a U, the highest optical frequency at Γ, without any longitudinal shift, was typically 1% from the measured one and at worst 35% (17 crystals), and the entropy, which lacks the spins' part, up to 22% too low (4)."}, "notes": ["The force constants are from frozen waves at 8 distinct wavevectors, on a superlattice that is at least 7 Å across.", "The LO–TO splitting is from Born charges and ε∞ found by perturbation theory with PBEsol+U, on the crystal as relaxed in PBEsol+U, with a U of 2.8 eV on Cr, so the longitudinal modes and the highest frequency are less sure than the rest.", "The optical frequencies at Γ are without the shift of the longitudinal modes.", "On a superlattice under 10 Å across the displacements may be off by 5% or more, since it has few of the long waves on which they rest.", "The sums over the modes are given whether or not the crystal survives to each temperature, and leave out anharmonicity, thermal expansion and the spins' part.", "An instability between the calculated wavevectors could be missed, as could a weak one to a uniform strain.", "The Debye temperature is that of a Debye spectrum with the same mean frequency, and can lie far from the usual one, which rests on the sound waves.", "The dispersion's lines are in the reciprocal axes of the conventional cell, and run from Γ up to the wave that doubles the primitive cell. A point with * is interpolated, which is least sure for the lowest branches, and can make a real mode imaginary. At ζ = 0 the longitudinal modes have their shift for that direction. On a superlattice under 10 Å across, a low mode with * can be off by half or more, as one was in our test of HfVGe.", "Wavevectors q are in the reciprocal axes of the conventional cell.", "The remaining notes are on the crystal's structure and ground state.", "r²SCAN can choose the wrong magnetic order, or give one to a crystal that really has none."], "caution": "The crystal's structure or ground state is in some doubt; see the notes after the results.", "values": {"has_imaginary_modes": false, "highest_frequency_cm-1": 376, "optical_frequencies_at_gamma_cm-1": [65, 72, 78, 82, 95, 97, 102, 106, 107, 110, 114, 122, 127, 129, 131, 143, 145, 147, 149, 162, 182, 205, 206, 207, 208, 214, 214, 223, 229, 233, 235, 235, 247, 252, 258, 258, 263, 271, 272, 274, 280, 287, 289, 289, 292, 294, 302, 303, 307, 314, 316, 318, 320, 327, 341, 349, 372], "highest_longitudinal_frequency_at_gamma_cm-1": 374, "frequencies_at_zone_boundary_cm-1": {"q = (0, 0, 1/2)": [39, 39, 42, 42, 69, 69, 92, 92, 95, 95, 104, 104, 106, 106, 126, 126, 135, 135, 144, 144, 161, 161, 173, 173, 206, 206, 213, 213, 214, 214, 229, 229, 235, 235, 237, 237, 258, 258, 260, 260, 272, 272, 280, 280, 288, 288, 288, 288, 301, 301, 303, 303, 312, 312, 325, 325, 332, 332, 376, 376], "q = (1/2, 0, 1/2)": [58, 58, 74, 74, 76, 76, 77, 77, 88, 88, 103, 103, 116, 116, 124, 124, 124, 124, 148, 148, 152, 152, 171, 171, 210, 210, 211, 211, 216, 216, 220, 220, 233, 233, 251, 251, 251, 251, 271, 271, 271, 271, 281, 281, 283, 283, 287, 287, 297, 297, 309, 309, 314, 314, 324, 324, 336, 336, 364, 364], "q = (1/2, 0, 0)": [59, 59, 69, 69, 81, 81, 84, 84, 85, 85, 101, 101, 107, 107, 124, 124, 127, 127, 149, 149, 155, 155, 170, 170, 210, 210, 212, 212, 212, 212, 225, 225, 233, 233, 247, 247, 256, 256, 271, 271, 272, 272, 279, 279, 281, 281, 287, 287, 297, 297, 310, 310, 314, 314, 330, 330, 330, 330, 364, 364], "q = (1/2, 1/2, 0)": [81, 81, 81, 81, 89, 89, 89, 89, 145, 145, 145, 145, 166, 166, 166, 166, 172, 172, 172, 172, 203, 203, 203, 203, 212, 212, 212, 212, 226, 226, 226, 226, 234, 234, 234, 234, 256, 256, 256, 256, 268, 268, 268, 268, 283, 283, 283, 283, 285, 285, 285, 285, 310, 310, 310, 310, 338, 338, 338, 338], "q = (1/2, 1/2, 1/2)": [81, 81, 81, 81, 89, 89, 89, 89, 145, 145, 145, 145, 166, 166, 166, 166, 172, 172, 172, 172, 205, 205, 205, 205, 211, 211, 211, 211, 225, 225, 225, 225, 235, 235, 235, 235, 255, 255, 255, 255, 272, 272, 272, 272, 279, 279, 279, 279, 286, 286, 286, 286, 311, 311, 311, 311, 338, 338, 338, 338], "q = (0, 1/2, 1/2)": [82, 82, 82, 82, 88, 88, 90, 90, 139, 139, 153, 153, 158, 158, 164, 164, 171, 171, 177, 177, 203, 203, 209, 209, 209, 209, 216, 216, 225, 225, 230, 230, 231, 231, 234, 234, 250, 250, 254, 254, 256, 256, 259, 259, 271, 271, 280, 280, 293, 293, 304, 304, 310, 310, 312, 312, 337, 337, 338, 338], "q = (0, 1/2, 0)": [82, 82, 82, 82, 88, 88, 90, 90, 138, 138, 150, 150, 158, 158, 164, 164, 176, 176, 176, 176, 203, 203, 205, 205, 212, 212, 215, 215, 224, 224, 231, 231, 232, 232, 233, 233, 250, 250, 252, 252, 256, 256, 262, 262, 268, 268, 279, 279, 300, 300, 300, 300, 306, 306, 313, 313, 334, 334, 341, 341]}, "dispersion_cm-1": {"(ζ, 0, 0)": {"ζ = 0": [0, 0, 0, 65, 72, 78, 82, 95, 100, 102, 106, 107, 110, 122, 126, 127, 129, 131, 143, 145, 149, 150, 162, 182, 205, 206, 208, 214, 214, 220, 223, 229, 233, 235, 235, 251, 252, 258, 258, 263, 271, 272, 274, 280, 287, 289, 292, 294, 302, 303, 305, 307, 314, 316, 320, 323, 327, 341, 349, 374], "ζ = 1/4*": [33, 38, 53, 63, 76, 80, 82, 90, 94, 96, 100, 101, 106, 122, 125, 128, 130, 135, 138, 146, 150, 152, 169, 177, 207, 208, 209, 213, 214, 219, 222, 228, 234, 234, 238, 250, 251, 263, 263, 263, 272, 273, 274, 282, 284, 286, 287, 294, 298, 300, 306, 306, 313, 316, 325, 327, 328, 336, 356, 371], "ζ = 1/2": [59, 59, 69, 69, 81, 81, 84, 84, 85, 85, 101, 101, 107, 107, 124, 124, 127, 127, 149, 149, 155, 155, 170, 170, 210, 210, 212, 212, 212, 212, 225, 225, 233, 233, 247, 247, 256, 256, 271, 271, 272, 272, 279, 279, 281, 281, 287, 287, 297, 297, 310, 310, 314, 314, 330, 330, 330, 330, 364, 364]}, "(0, ζ, 0)": {"ζ = 0": [0, 0, 0, 65, 72, 78, 82, 95, 97, 102, 106, 109, 110, 114, 122, 127, 129, 131, 143, 145, 147, 149, 162, 182, 205, 206, 207, 208, 214, 218, 223, 229, 233, 235, 247, 252, 258, 258, 258, 263, 271, 272, 280, 287, 289, 289, 292, 294, 302, 303, 307, 308, 314, 316, 318, 320, 327, 341, 349, 372], "ζ = 1/4*": [63, 65, 74, 89, 99, 101, 102, 103, 116, 122, 123, 123, 134, 134, 146, 150, 150, 156, 158, 161, 168, 176, 178, 180, 201, 205, 209, 214, 222, 224, 224, 226, 229, 234, 236, 243, 254, 258, 265, 266, 267, 276, 278, 280, 283, 284, 285, 285, 288, 298, 301, 306, 309, 311, 312, 316, 324, 336, 343, 357], "ζ = 1/2": [82, 82, 82, 82, 88, 88, 90, 90, 138, 138, 150, 150, 158, 158, 164, 164, 176, 176, 176, 176, 203, 203, 205, 205, 212, 212, 215, 215, 224, 224, 231, 231, 232, 232, 233, 233, 250, 250, 252, 252, 256, 256, 262, 262, 268, 268, 279, 279, 300, 300, 300, 300, 306, 306, 313, 313, 334, 334, 341, 341]}, "(0, 0, ζ)": {"ζ = 0": [0, 0, 0, 65, 72, 78, 82, 95, 97, 102, 106, 107, 110, 114, 122, 127, 129, 143, 145, 147, 149, 156, 162, 182, 205, 206, 207, 214, 214, 223, 223, 229, 233, 235, 235, 247, 252, 258, 258, 265, 271, 272, 274, 280, 287, 289, 289, 293, 294, 303, 304, 307, 314, 317, 318, 320, 327, 341, 370, 372], "ζ = 1/4*": [20, 21, 36, 56, 60, 86, 87, 93, 94, 102, 104, 106, 107, 107, 123, 128, 128, 142, 143, 146, 155, 159, 166, 179, 205, 206, 209, 214, 214, 218, 228, 229, 234, 235, 235, 242, 256, 258, 258, 264, 271, 273, 275, 280, 287, 288, 289, 292, 297, 300, 305, 306, 311, 314, 323, 323, 327, 338, 372, 374], "ζ = 1/2": [39, 39, 42, 42, 69, 69, 92, 92, 95, 95, 104, 104, 106, 106, 126, 126, 135, 135, 144, 144, 161, 161, 173, 173, 206, 206, 213, 213, 214, 214, 229, 229, 235, 235, 237, 237, 258, 258, 260, 260, 272, 272, 280, 280, 288, 288, 288, 288, 301, 301, 303, 303, 312, 312, 325, 325, 332, 332, 376, 376]}}, "density_of_states": {"bin_width_cm-1": 20, "percent_of_modes": [0, 0, 1, 3, 9, 4, 6, 7, 6, 2, 9, 10, 8, 9, 10, 9, 4, 2, 1]}, "mean_frequency_cm-1": 213, "mean_frequency_by_element_cm-1": {"La": 111, "Cr": 220, "S": 245}, "debye_temperature_of_the_mean_frequency_K": 409, "widest_gap_cm-1": 0, "zero_point_energy_meV_per_atom": 39.7, "vibrational_free_energy_meV_per_atom": {"50 K": 39, "100 K": 37, "200 K": 23, "298 K": -1, "600 K": -117, "1000 K": -329}, "vibrational_entropy_J_per_K_mol_atoms": {"50 K": 1.9, "100 K": 7.6, "200 K": 19.2, "298 K": 27.8, "600 K": 44.3, "1000 K": 56.9}, "isochoric_heat_capacity_J_per_K_mol_atoms": {"50 K": 4.5, "100 K": 12.5, "200 K": 20.2, "298 K": 22.6, "600 K": 24.3, "1000 K": 24.7}, "isochoric_specific_heat_at_298_K_J_per_g_K": 0.394, "mean_on_site_force_constant_N_per_m": {"La": 115, "Cr": 167, "S": 121}, "rms_displacement_along_one_axis_at_298_K_Å": {"La": 0.079, "Cr": 0.074, "S": 0.079}, "rms_displacement_along_one_axis_at_0_K_Å": {"La": 0.035, "Cr": 0.042, "S": 0.049}, "rms_displacement_by_axis_at_298_K_Å": {"La": {"a": 0.086, "b": 0.067, "c": 0.083}, "Cr": {"a": 0.076, "b": 0.074, "c": 0.072}, "S": {"a": 0.08, "b": 0.077, "c": 0.079}}}, "structure": {"cell": {"a": 7.837, "b": 3.817, "c": 13.259}, "sites": [["La", "4c", 0.088, 0.25, 0.1706], ["Cr", "4c", 0.3454, 0.25, 0.9475], ["S", "4c", 0.1981, 0.25, 0.7896], ["S", "4c", 0.3337, 0.25, 0.5043], ["S", "4c", 0.4833, 0.25, 0.1076]], "relaxed_in": "r²SCAN", "starting_structure": "a calculated one from the Materials Project"}, "ground_state": {"method": "r²SCAN", "program": "dft", "energy_above_hull_meV_per_atom": 0, "magnetic_order": "antiferromagnetic"}, "notes_on_the_results": {"notes": ["The zone's boundary is listed only where a wave doubles the cell. The softest mode there has 55% of its kinetic energy on La, 29% on S and 16% on Cr, and moves the atoms mostly along a. La moves furthest.", "The spectrum has no gap wider than 6 cm⁻¹.", "The forces are those of its calculated antiferromagnetic order at 0 K.", "The remaining notes are on the crystal's structure and ground state.", "Without a U, the gap in r²SCAN of a compound with moments on an open d shell can be several times too narrow."]}, "run_times": {"this_property": ["r²SCAN single point, 83 runs (spin-polarised): from 56 s (20 atoms, 128 k-points) to 4.1 min (40 atoms, 64 k-points) on 16 vCPUs, summing to 3.3 h.", "PBEsol+U single point, 12 runs (20 atoms, spin-polarised): from 16 s (16 k-points, light settings) to 37 s (24 k-points) on 4 vCPUs (AMD EPYC), summing to 5.3 min.", "PBEsol+U single point, 2 runs (20 atoms, spin-polarised): 33 s (120 k-points) and 40 s (128 k-points) on 16 vCPUs (AMD EPYC).", "PBEsol+U search for the lowest filling of the orbitals, 2 runs (20 atoms, 8 k-points, spin-polarised, light settings): 16 to 27 s each on 4 vCPUs (AMD EPYC).", "PBEsol+U relaxation (20 atoms, 48 k-points, spin-polarised, 5 steps): 27 s on 16 vCPUs (AMD EPYC).", "PBEsol+U single point with band energies, 2 runs (20 atoms, 120 k-points, spin-polarised): 33 s (bands at 4 k-points) and 86 s (bands at 96 k-points) on 16 vCPUs (AMD EPYC).", "PBEsol+U DFPT permittivity and Born charges with their ground state (20 atoms, 120 k-points, 1,200-point k-mesh for the field's response in a reduced basis, spin-polarised): 16 min on 32 vCPUs (AMD EPYC).", "phonopy, phonon spectrum and thermal properties from given force constants (20 atoms): 3 s on 4 vCPUs (AMD EPYC).", "phonopy, phonon density of states from given force constants (20 atoms): 2 s on 4 vCPUs (AMD EPYC).", "phonopy, phonon dispersion from given force constants (20 atoms): 2 s on 4 vCPUs (AMD EPYC).", "Together these used 63 vCPU-hours."]}}